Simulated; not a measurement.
{"material": "amorphous Fe₆₅Ge₃₅", "nominal_atomic_percent": {"Fe": 65.0, "Ge": 35.0}, "how_its_cells_were_made": "The learned potential PET-OMat-S 1.0 cooled 4 melts of about 100 atoms (starting temperature 1300 to 1400 K) at 10 to 31 K/ps, with its pressure corrected to DFT's, to 45% of their starting temperature, and then to 300 K in a few ps. VASP, in r²SCAN at one k-point, with collinear spin from a ferromagnetic start, then relaxed each glass's atoms and volume at 0 K. So fast a quench leaves more disorder than a real glass has, and the composition may really crystallise or unmix.", "cell": "Number 4 of 4. One cell's values scatter about the glass's.", "atoms_in_the_cell": {"Fe": 65, "Ge": 35}, "structure": {"method": "A learned potential's quench, relaxed in r²SCAN by VASP.", "cubic_cell_side_angstrom": 10.958, "positions_angstrom": {"Fe": [[6.78, 4.39, 2.56], [8.95, 5.1, 9.32], [6.96, 0.42, 3.59], [10.45, 9.35, 8.82], [2.83, 2.92, 2.04], [10.62, 7.82, 6.38], [1.75, 3.78, 4.22], [10.5, 3.37, 5.42], [5.04, 6.57, 3.02], [8.66, 6.91, 5.18], [4.33, 2.96, 5.8], [10.04, 6.3, 2.3], [9.81, 5.42, 6.71], [8.99, 2.31, 3.38], [1.98, 2.63, 6.4], [1.33, 10.77, 7.45], [6.83, 7.96, 6.33], [2.8, 4.24, 8.0], [0.04, 6.66, 8.76], [8.35, 2.42, 10.15], [3.88, 0.65, 9.9], [0.31, 5.81, 4.37], [8.03, 9.16, 4.15], [10.89, 5.49, 10.9], [3.35, 9.56, 8.72], [3.69, 9.3, 6.3], [6.69, 6.59, 9.26], [6.41, 5.53, 4.85], [1.11, 7.87, 2.08], [3.27, 8.62, 3.45], [0.29, 4.08, 8.4], [8.85, 1.4, 5.6], [3.42, 6.69, 7.75], [7.47, 9.41, 8.59], [4.64, 4.96, 9.71], [7.83, 10.54, 1.52], [8.46, 6.3, 0.54], [1.97, 7.53, 5.34], [1.8, 8.03, 10.31], [4.36, 4.73, 1.17], [3.35, 9.71, 0.58], [0.33, 1.05, 4.9], [10.63, 0.98, 9.56], [5.14, 2.18, 2.76], [7.45, 5.49, 7.11], [6.54, 1.98, 6.93], [4.48, 2.62, 8.46], [1.85, 1.91, 8.87], [4.05, 10.89, 3.07], [5.53, 10.68, 7.8], [3.29, 5.13, 5.6], [5.68, 9.04, 1.93], [6.76, 3.68, 8.76], [5.45, 2.71, 0.21], [5.12, 0.75, 5.21], [9.76, 1.36, 1.03], [2.66, 6.23, 3.41], [10.8, 10.06, 0.83], [1.44, 1.4, 0.54], [8.47, 0.83, 8.1], [5.86, 6.7, 0.75], [4.13, 7.34, 10.02], [5.47, 9.52, 10.32], [9.09, 4.05, 1.38], [9.18, 8.61, 2.06]], "Ge": [[9.69, 10.86, 3.27], [6.32, 1.24, 9.42], [5.29, 8.28, 8.13], [3.13, 3.05, 10.57], [10.82, 1.77, 7.29], [5.54, 9.39, 4.37], [1.19, 5.34, 6.53], [8.78, 7.41, 7.95], [7.4, 7.0, 2.88], [1.71, 10.46, 2.32], [6.89, 4.61, 10.93], [4.33, 4.28, 3.6], [2.85, 1.6, 4.25], [3.51, 0.77, 7.16], [5.26, 0.38, 1.06], [2.18, 5.63, 9.92], [10.74, 3.15, 10.6], [9.99, 10.2, 6.48], [7.47, 8.43, 0.11], [7.4, 2.07, 1.55], [8.7, 3.34, 7.35], [5.17, 4.79, 7.25], [10.39, 7.8, 0.04], [1.54, 10.5, 9.96], [1.59, 8.31, 7.72], [0.43, 2.33, 2.68], [4.51, 7.17, 5.34], [9.02, 4.72, 3.95], [3.48, 7.35, 1.33], [8.8, 10.66, 10.26], [1.15, 4.96, 1.96], [10.61, 8.15, 4.05], [1.66, 10.0, 4.97], [7.29, 10.52, 6.16], [6.77, 2.8, 4.64]]}}, "density": {"method": "The volume that VASP's r²SCAN gave after the learned potential's quench.", "known_error": "Against 31 measured amorphous metals it was 3% high on average, and its root-mean-square error in a change was 9%.", "g_per_cm3": 7.79}}